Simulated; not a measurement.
{"formula": "Tl3Au2Br7", "space_group": "I4/mmm", "property": "Mössbauer parameters", "of": {"nucleus": "197Au"}, "method": {"name": "r²SCAN+rVV10", "program": "dft", "known_error": "In our tests on ten salts, and no alloy, its splittings missed the measured ones by 0.4 mm/s on average, and by as much where they were small."}, "notes": ["The parameters are for atoms at rest. They are calculated with harder PAW data than usual. Velocities are for the γ ray of 77.3 keV.", "Spin–orbit coupling is left out, which can move the gradients at and beside Tl and Au. In our tests it moved some heavy elements' by next to nothing, and Bi's in Bi₂Se₃ by over half.", "The line was fitted to shifts from −1.47 to +2.45 mm/s, so one outside that range may be further off."], "caution": "Some of these results are doubtful; see the notes after them.", "structure": {"cell": {"a": 5.308, "c": 26.249}, "sites": [["Tl", "2a", 0, 0, 0], ["Tl", "4e", 0, 0, 0.1783], ["Au", "4e", 0, 0, 0.3998], ["Br", "2b", 0, 0, 0.5], ["Br", "4e", 0, 0, 0.299], ["Br", "8g", 0, 0.5, 0.0949]], "relaxed_in": "r²SCAN+rVV10", "starting_structure": "a calculated one from the Alexandria database"}, "values": {"sites": {"Au": {"isomer_shift_mm_per_s": null, "quadrupole_splitting_mm_per_s": null}}}, "ground_state": {"method": "r²SCAN+rVV10", "program": "dft", "energy_above_hull_meV_per_atom": 44, "magnetic_order": "none"}, "notes_on_the_results": {"notes": ["At Au the isomer shift comes out as −2.21 mm/s.", "At Au the quadrupole splitting comes out as 0.45 mm/s in size. That isn't given as a value, since a coarser mesh of k-points changes it by 0.16 mm/s.", "The isomer shift is against a source in Pt, from the density at the nucleus by a straight line that is fitted to the measured shifts of 12 sites. It misses those by nearly a fifth of their range, so the shift isn't given as a value.", "The remaining notes are on the crystal's structure and ground state.", "In our runs, under 1% of the halogen-rich crystals that began from a measured structure were metals without moments. So the real crystal may distort, split its valences or take moments, and have a gap, though HSE06 seldom opened one in such a metal's own structure."]}, "run_times": {"this_property": ["r²SCAN+rVV10 single point with electric field gradients, 2 runs (12 atoms, 800 eV cutoff): 51 s (256 k-points) and 66 s (576 k-points) on 16 vCPUs (Intel Xeon)."]}}